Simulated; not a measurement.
{"formula": "Ba8Pd2Cu", "space_group": "C2/m", "property": "electric field gradients and quadrupole couplings", "method": {"name": "r²SCAN+rVV10", "program": "our DFT code", "known_error": "In our tests on 74 crystals, none a known magnet or with a U, 83 quadrupole couplings lay typically 10% from the measured ones, but small ones can be far off, and in four salts with nearly degenerate d orbitals Fe's Mössbauer splittings were mostly 1.6 to 3 times too large."}, "notes": ["The gradients are for atoms at rest. Vzz is the tensor's principal value of largest size. A coupling is the size of eQVzz/h, for the isotope's tabulated quadrupole moment Q (Stone, IAEA, INDC(NDS)-0833, 2021). A site's number counts its element's sites in the structure's order.", "The gradient at Pd is what is left of large parts that cancel. In our repeats of gradients over 0.3 × 10²¹ V/m² that passed our other checks, our DFT code's and VASP's sizes differed by over a quarter at 3 of 36 sites of Pd and 12 of 55 of Pt.", "The gradients are those of the magnetic state, whose order, uneven filling of the orbitals or slight distortion can give a site a gradient or an asymmetry that the structure's symmetry forbids. Where it makes a site's atoms differ, the largest is given. An NQR line leaves out the hyperfine field of that order, which would split it.", "The remaining notes are on the crystal's structure and ground state.", "r²SCAN+rVV10 can give a metal moments that are too large, or that the real one lacks, and can choose the wrong order."], "caution": "Some of these results are doubtful; see the notes after them.", "structure": {"cell": {"a": 14.893, "b": 8.39, "c": 8.51, "beta": 93.52}, "sites": [["Ba", "4i", 0.2095, 0, 0.8861], ["Ba", "4i", 0.2774, 0, 0.4042], ["Ba", "8j", 0.0292, 0.2472, 0.2659], ["Pd", "4i", 0.0922, 0, 0.5516], ["Cu", "2a", 0, 0, 0]], "relaxed_in": "r²SCAN+rVV10", "starting_structure": "a calculated one from the Alexandria database"}, "values": {"sites": {"Ba1": {"Vzz_1e21_V_per_m2": 3.37, "asymmetry": 0.1, "isotope": "137Ba", "quadrupole_coupling_size_MHz": 19.2, "highest_NQR_line_MHz": 9.63}, "Ba2": {"Vzz_1e21_V_per_m2": 4.43, "asymmetry": 0.68, "isotope": "137Ba", "quadrupole_coupling_size_MHz": 25.3, "highest_NQR_line_MHz": 13.6}, "Ba3": {"Vzz_1e21_V_per_m2": -3.67, "asymmetry": 0.44, "isotope": "137Ba", "quadrupole_coupling_size_MHz": 20.9, "highest_NQR_line_MHz": 10.8}, "Pd": {"Vzz_1e21_V_per_m2": 7.6, "asymmetry": 0.55, "isotope": "105Pd", "quadrupole_coupling_size_MHz": 121, "highest_NQR_line_MHz": 34.6}, "Cu": {"Vzz_1e21_V_per_m2": -4.52, "asymmetry": 0.24, "Vzz_axis": "at 79° to its shortest bond (to Ba)", "isotope": "63Cu", "quadrupole_coupling_size_MHz": 24.0, "highest_NQR_line_MHz": 12.1}}}, "ground_state": {"method": "r²SCAN+rVV10", "program": "our DFT code", "energy_above_hull_meV_per_atom": 78, "magnetic_order": "ferromagnetic"}, "notes_on_the_results": {"notes": ["By Löwdin's projections, Cu's d orbitals hold 9.77 electrons, and dxy + dx²−y² − (dxz + dyz)/2 − dz² is −0.01, with z along the axis of Vzz. These counts move charge from anions to cations, so they compare only between sites with like neighbours, and to about 0.03 electron. A positive imbalance makes Vzz more positive, but uneven p orbitals, which aren't counted, often outweigh it.", "At Ba1, Ba2, Ba3 and Pd, a coarser mesh of k-points may change the gradient by up to a quarter, or by 0.04 × 10²¹ V/m² where it is small."]}, "run_times": {"this_property": ["Our DFT code, r²SCAN+rVV10 single point with electric field gradients, with its SCF unconverged, 2 runs (11 atoms, 384 k-points, spin-polarised): 7.6 to 14 min each on 16 vCPUs (AMD EPYC).", "Our DFT code, r²SCAN+rVV10 single point with electric field gradients (11 atoms, 384 k-points, spin-polarised): 10 min on 32 vCPUs (Intel Xeon).", "Our DFT code, r²SCAN+rVV10 single point with electric field gradients (11 atoms, 180 k-points, spin-polarised): 9.3 min on 16 vCPUs (AMD EPYC).", "Our DFT code, r²SCAN+rVV10 single point (11 atoms, 180 k-points, spin-polarised): 8.7 min on 16 vCPUs (AMD EPYC).", "Together these used 16 vCPU-hours."]}}